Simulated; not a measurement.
{"formula": "K2NpI4Cl2", "space_group": "C2/m", "property": "magnetic ground state among collinear orders", "method": {"name": "r²SCAN+U (U = 1 eV on Np)", "program": "dft", "known_error": "Our tests don't give its error for the magnetic order of a compound of Np or Pu, and it can choose the wrong order, or give one to a crystal that really has none."}, "notes": ["The moments are spins alone, and a site's is that within a sphere whose radius is about 0.4 of its atom's shortest bond.", "The values with spin–orbit coupling rest on a further run, with no atom moved and the spins started along c. All the others leave it out. A small change in an actinide's spin doesn't show that the coupling matters little.", "The moments on neptunium are the spins alone, without the orbital moment, which opposes the spin and is usually as large or larger. The real moments on neptunium, and their order, may be quite different, or they may vanish."], "caution": "Some of these results are doubtful; see the notes after them.", "values": {"magnetic_order": "antiferromagnetic", "kind_of_order_is_decided_in_this_method": true, "net_moment_μB_per_formula_unit": 0.0, "site_moments_μB": {"Np": [2.95, -2.95], "I": [0.04, -0.04]}, "with_spin_orbit": {"sizes_of_spin_moments_μB": {"Np": 2.8}}, "without_it_on_the_same_k_points": {"sizes_of_spin_moments_μB": {"Np": 2.95}}, "list_of_orders": [{"order": "the ground state's order (spins opposed in half of the Np–Np pairs at 7.86 Å and half at 7.96 Å)", "energy_meV_per_magnetic_atom": -1.8}, {"order": "spins opposed in none of the Np–Np pairs at 7.86 Å and all at 7.96 Å", "energy_meV_per_magnetic_atom": -1.0}, {"order": "spins opposed in all of the Np–Np pairs at 7.86 Å and none at 7.96 Å", "energy_meV_per_magnetic_atom": -0.6}, {"order": "spins opposed in all of the Np–Np pairs at 7.86 Å and all at 7.96 Å", "energy_meV_per_magnetic_atom": -0.2}, {"order": "parallel spins", "energy_meV_per_magnetic_atom": 0}]}, "structure": {"cell": {"a": 13.295, "b": 8.372, "c": 8.226, "beta": 127.1}, "sites": [["K", "4i", 0.2468, 0, 0.7726], ["Np", "2a", 0, 0, 0], ["I", "8j", 0.0449, 0.2538, 0.2967], ["Cl", "4i", 0.2363, 0, 0.1505]], "relaxed_in": "r²SCAN+U (U = 1 eV on Np)", "starting_structure": "a calculated one from the Alexandria database"}, "ground_state": {"method": "r²SCAN+U", "program": "dft", "energy_above_hull_meV_per_atom": 52}, "notes_on_the_results": {"notes": ["By their coarse meshes of k-points, the list's energies can be several meV off.", "Spins are opposed in half of the Np–Np pairs at 7.86 Å and in half at 7.96 Å. The spins form alternating (1 1 −1) layers, 5.9 Å apart. With its spins parallel, the net moment is 3.00 μB per formula unit, which counts the spin outside the spheres too. The spins lie 7.9 Å or more apart and hardly couple, so they would be paramagnetic at all but the lowest temperatures.", "This is the lowest state found from ten collinear starts. The list's distances and energies, per Np, are from rougher runs with fewer k-points, on the structure relaxed from parallel spins. With the full k-points, and relaxed only where that promised a gain, this state lies 1.1 meV per Np below parallel spins. Relaxing this order promised next to no gain, so its structure is the one to which the parallel start relaxed. The list leaves out the state without moments, which lies at +2638.", "The electrons with a U may settle in several states, and this is the lowest that a search found in this cell."]}}